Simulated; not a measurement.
{"material": "amorphous SiO₂/largely crystalline HfO₂ with an oxide layer of 75% Al and 25% Ac", "family": "dipole layers between amorphous silica and largely crystalline hafnia", "design": {"dopant": "Ac", "codopant": "Al", "share": 75}, "added_cations_1e14_per_cm2": {"Ac": 1.81, "Al": 5.44}, "method": "Learned potentials made this structure. NEP89 quenched the two films, and PET-MAD relaxed them, and then, with every mass set to 25 u, melted the middle of the stack at 5000 K, held it at 3200 K for 4.5 ps, cooled it to 1400 K in 9 ps and then to 100 K, and relaxed it. r²SCAN at 500 eV (PAW, Γ point, dipole correction) then relaxed it for up to 12 steps, towards 0.12 eV/Å. Atoms tagged 0 stayed where the potentials put them, and those tagged 2 moved as one body. The undoped stacks' and crystalline oxides' values were calculated beforehand in the DFT code, with the same PAW files. A threshold shift is the vacuum step of a blank, which is the same stack with a layer of HfO₂, less this stack's.", "check_against_measurements": "This method missed its check: for six elements, differences between mean shifts were 0.32 V off, where 0.25 was allowed and predicting no change gives 0.44. That supports a large change's direction, and not its size. The other quantities are unchecked. No measured shift was compared for Ac. Measured with Al alone, in other stacks: +40 mV for each 10¹⁴/cm² (Suarez-Segovia et al., IEEE Electron Device Letters), and +0.12 V for 0.56 nm of its oxide (Zheng et al., IEEE Transactions on Electron Devices, 2022).", "limits": "There is no silicon channel, gate metal or fixed charge, and the layer was put at the interface by hand. The potentials have no explicit long-range electrostatics. PET-MAD's energies favour large dipoles more than r²SCAN's do, so it probably exaggerates differences between layers. The slab's free faces can set its gap. The melt's height is fixed by an assumed volume for each oxide, which the added thickness mostly repeats.", "note": "This is one small glass. Its step scatters from glass to glass by 0.6 to 1.2 V, depending on the layer, so only the mean of many is a prediction. A state's shares are as the DFT code divides it among the atoms, and another division would give other shares.", "zero_of_the_shifts": "The blank only adds HfO₂ to HfO₂, which should shift nothing, yet its vacuum step lies 0.26 ± 0.05 V from that of the stack with no layer, for an unknown cause. So the zero of these shifts is unsure by about that much, and those from the blank were mostly more negative than the measured ones. This layer's mean shift is negative from the blank and positive from the stack with no layer, so the calculation doesn't show which way it moves a threshold.", "threshold_shift_of_all_cells_V": {"mean": -0.082, "standard_error": 0.082, "cells": 128, "mean_from_the_stack_with_no_layer": 0.183}, "r2SCAN": {"vacuum_step_hafnia_less_silica_eV": -2.771, "slab_gap_eV": 3.471, "highest_filled_state_shares": {"Si": 0.03, "O": 0.95, "Hf": 0.0, "Al": 0.01, "Ac": 0.02}, "lowest_empty_state_shares": {"Si": 0.0, "O": 0.4, "Hf": 0.6, "Al": 0.0, "Ac": 0.0}, "threshold_shift_V": 0.466, "largest_force_left_eV_per_angstrom": 0.057, "dopants": {"Ac": {"effective_coordination_number": 5.21, "oxygen_bond_angstrom": 2.495, "share_of_its_oxygens_on_Si": 0.4, "share_of_its_oxygens_on_Hf": 0.4}, "Al": {"effective_coordination_number": 4.24, "oxygen_bond_angstrom": 1.79, "share_of_its_oxygens_on_Si": 0.45, "share_of_its_oxygens_on_Hf": 0.68}}, "Si_O_Si_bridges": 39, "oxygens_on_one_Si": 18, "O_O_bonds": 0}, "structure_from_the_learned_potentials": {"cell_angstrom": [10.5, 10.5, 29.0], "elements": "Si O Si Si Si O O Si O O Si O O O O O Si O Si O O O O Si O Si Si O O O O Si O O O Si Si Si O O O Si Si Si Si O Si O O O O O O Si O O Si O O O O O O O O O Si O O Si O O Hf Hf O O O O Hf O Hf O O O O O O O Hf O O O O Hf Hf O O O Hf Hf O O Hf Hf O O O Hf O O O O O O O Hf Hf O Hf O O O O O O O O Hf O Hf O Hf Hf O O Hf O Hf O Hf O Hf Hf O Al Ac O O O O Al Al O Al O O O O Ac O Al O Al O", "tags": "00010100000110000111010101100011010000111011011010101100001101001110101121222121112211121121222212212221221122112221221111221112121121122122111111111111111111111111", "positions_angstrom": [[4.517, 4.554, 6.303], [3.075, 4.313, 6.996], [4.161, 9.939, 6.32], [7.255, 2.471, 14.213], [8.043, 7.101, 6.386], [4.22, 0.594, 10.4], [4.951, 3.144, 5.646], [3.866, 0.668, 8.801], [1.1, 3.578, 8.663], [8.564, 9.489, 8.752], [5.426, 1.963, 6.663], [10.288, 0.474, 10.459], [10.251, 2.144, 12.598], [9.339, 2.092, 8.391], [1.422, 2.11, 6.556], [8.844, 5.83, 5.789], [1.598, 0.598, 7.136], [8.024, 3.26, 15.406], [3.59, 1.121, 11.852], [7.638, 0.486, 10.668], [9.036, 8.365, 6.448], [5.234, 5.206, 12.249], [6.899, 2.22, 7.229], [9.021, 6.142, 13.627], [2.257, 0.732, 8.615], [4.999, 6.407, 11.192], [8.892, 10.15, 10.2], [7.51, 6.721, 7.883], [4.508, 1.939, 8.017], [8.569, 0.456, 6.494], [1.052, 7.742, 11.475], [10.326, 8.5, 12.211], [5.689, 4.797, 7.41], [3.452, 4.199, 14.482], [2.621, 10.382, 6.101], [6.006, 6.187, 8.182], [9.541, 4.578, 6.505], [8.461, 1.982, 7.01], [3.344, 6.535, 11.108], [5.646, 6.02, 9.735], [9.041, 8.826, 11.236], [9.264, 9.726, 7.284], [1.331, 1.495, 16.615], [2.118, 5.142, 14.666], [1.624, 3.633, 7.11], [1.993, 1.093, 11.745], [0.434, 0.827, 11.92], [5.227, 0.574, 5.848], [5.579, 7.835, 11.621], [0.638, 4.596, 6.245], [9.537, 4.826, 12.817], [5.017, 7.252, 7.461], [0.22, 9.973, 12.822], [2.321, 7.034, 12.248], [9.304, 4.631, 8.138], [4.519, 5.859, 5.312], [5.155, 7.275, 5.835], [0.322, 10.137, 7.329], [7.304, 5.309, 19.956], [4.138, 0.076, 12.998], [6.736, 7.377, 5.451], [0.941, 4.403, 15.447], [4.384, 8.617, 5.414], [4.37, 9.854, 7.96], [9.229, 5.793, 15.217], [9.545, 3.56, 10.563], [9.264, 3.37, 12.15], [8.979, 3.137, 5.988], [1.808, 5.774, 13.206], [10.008, 3.449, 9.023], [4.127, 2.577, 12.158], [7.28, 0.874, 14.397], [3.757, 2.931, 22.168], [9.665, 3.931, 16.271], [9.0, 1.52, 21.683], [3.759, 1.558, 23.642], [2.01, 4.049, 21.866], [2.516, 6.405, 15.742], [0.258, 2.934, 22.163], [8.951, 0.22, 18.138], [5.497, 6.803, 19.526], [0.439, 0.203, 19.691], [5.506, 1.52, 21.682], [3.755, 6.818, 23.613], [2.108, 8.258, 17.981], [1.815, 2.203, 18.06], [7.189, 7.876, 20.002], [2.012, 9.305, 21.854], [7.202, 4.011, 18.468], [3.354, 0.397, 19.26], [7.258, 4.379, 23.686], [3.633, 2.802, 20.035], [3.754, 4.376, 23.688], [0.261, 8.189, 22.134], [5.506, 5.527, 23.252], [9.006, 4.046, 21.871], [5.65, 2.956, 14.401], [3.764, 9.615, 23.672], [9.011, 0.264, 23.26], [2.507, 4.004, 18.806], [5.506, 4.046, 21.876], [0.26, 4.379, 23.681], [7.26, 8.185, 22.138], [3.888, 9.647, 17.716], [0.257, 6.818, 23.606], [5.503, 6.774, 21.66], [2.542, 1.805, 15.596], [8.789, 6.717, 19.527], [5.515, 9.303, 21.857], [2.01, 6.778, 21.656], [0.086, 8.028, 16.343], [0.471, 2.698, 20.092], [7.255, 1.561, 23.644], [0.262, 9.616, 23.672], [0.26, 1.56, 23.633], [9.304, 1.64, 19.514], [3.762, 8.186, 22.136], [7.255, 6.819, 23.615], [4.321, 2.502, 16.005], [4.863, 7.802, 17.678], [8.976, 3.086, 18.117], [7.662, 7.914, 15.774], [9.002, 6.775, 21.657], [7.264, 9.616, 23.677], [7.235, 2.437, 19.949], [3.67, 5.651, 19.273], [8.856, 8.085, 18.062], [2.009, 5.527, 23.245], [8.801, 5.56, 17.68], [7.255, 2.932, 22.169], [1.237, 10.433, 17.015], [10.495, 9.329, 18.229], [9.007, 5.526, 23.247], [0.172, 7.873, 19.912], [3.859, 8.045, 20.063], [5.513, 0.264, 23.261], [2.014, 1.522, 21.681], [5.263, 1.453, 19.498], [9.01, 9.304, 21.855], [2.013, 0.264, 23.258], [7.782, 2.934, 12.729], [2.098, 7.004, 19.578], [4.409, 6.021, 16.688], [5.747, 10.267, 18.63], [6.519, 7.268, 14.582], [7.163, 10.132, 16.512], [3.578, 4.116, 17.099], [5.677, 2.646, 17.863], [2.909, 8.092, 13.289], [5.914, 5.491, 17.915], [1.85, 1.3, 19.813], [9.037, 7.076, 16.503], [1.108, 5.392, 18.911], [4.623, 3.899, 13.142], [5.603, 8.787, 14.429], [9.904, 7.494, 13.392], [4.728, 0.565, 16.436], [7.522, 6.598, 13.331], [6.494, 9.791, 12.253], [3.148, 9.074, 15.756], [1.807, 8.008, 16.165], [10.417, 2.064, 16.162], [3.895, 9.199, 14.145], [5.476, 6.024, 15.168]]}, "structure_after_r2SCAN": {"cell_angstrom": [10.5, 10.5, 29.0], "elements": "Si O Si Si Si O O Si O O Si O O O O O Si O Si O O O O Si O Si Si O O O O Si O O O Si Si Si O O O Si Si Si Si O Si O O O O O O Si O O Si O O O O O O O O O Si O O Si O O Hf Hf O O O O Hf O Hf O O O O O O O Hf O O O O Hf Hf O O O Hf Hf O O Hf Hf O O O Hf O O O O O O O Hf Hf O Hf O O O O O O O O Hf O Hf O Hf Hf O O Hf O Hf O Hf O Hf Hf O Al Ac O O O O Al Al O Al O O O O Ac O Al O Al O", "tags": "00010100000110000111010101100011010000111011011010101100001101001110101121222121112211121121222212212221221122112221221111221112121121122122111111111111111111111111", "positions_angstrom": [[4.517, 4.554, 6.303], [3.075, 4.313, 6.996], [4.161, 9.939, 6.32], [7.284, 2.514, 14.157], [8.043, 7.101, 6.386], [4.234, 0.579, 10.396], [4.951, 3.144, 5.646], [3.866, 0.668, 8.801], [1.1, 3.578, 8.663], [8.564, 9.489, 8.752], [5.426, 1.963, 6.663], [10.392, 0.437, 10.406], [10.223, 2.093, 12.567], [9.339, 2.092, 8.391], [1.422, 2.11, 6.556], [8.844, 5.83, 5.789], [1.598, 0.598, 7.136], [8.027, 3.311, 15.364], [3.595, 1.179, 11.82], [7.774, 0.631, 10.624], [9.036, 8.365, 6.448], [5.249, 5.264, 12.213], [6.899, 2.22, 7.229], [9.116, 6.124, 13.501], [2.257, 0.732, 8.615], [5.032, 6.456, 11.155], [8.952, 10.193, 10.166], [7.51, 6.721, 7.883], [4.508, 1.939, 8.017], [8.569, 0.456, 6.494], [1.077, 7.791, 11.368], [10.362, 8.529, 12.145], [5.689, 4.797, 7.41], [3.501, 4.241, 14.368], [2.621, 10.382, 6.101], [6.006, 6.187, 8.182], [9.541, 4.578, 6.505], [8.461, 1.982, 7.01], [3.388, 6.611, 11.021], [5.68, 6.02, 9.73], [9.051, 8.887, 11.229], [9.264, 9.726, 7.284], [1.385, 1.505, 16.393], [2.175, 5.184, 14.536], [1.624, 3.633, 7.11], [2.007, 1.206, 11.713], [0.473, 0.823, 11.879], [5.227, 0.574, 5.848], [5.629, 7.868, 11.608], [0.638, 4.596, 6.245], [9.678, 4.782, 12.778], [5.017, 7.252, 7.461], [0.31, 9.973, 12.792], [2.343, 7.087, 12.144], [9.304, 4.631, 8.138], [4.519, 5.859, 5.312], [5.155, 7.275, 5.835], [0.322, 10.137, 7.329], [7.396, 5.308, 19.773], [4.117, 0.154, 12.984], [6.736, 7.377, 5.451], [1.035, 4.442, 15.361], [4.384, 8.617, 5.414], [4.37, 9.854, 7.96], [9.316, 5.787, 15.09], [9.551, 3.556, 10.547], [9.295, 3.354, 12.119], [8.979, 3.137, 5.988], [1.847, 5.807, 13.081], [10.008, 3.449, 9.023], [4.196, 2.62, 12.055], [7.311, 0.915, 14.294], [3.837, 2.945, 21.968], [9.747, 3.961, 16.13], [9.08, 1.534, 21.483], [3.839, 1.573, 23.442], [2.09, 4.063, 21.666], [2.598, 6.445, 15.597], [0.338, 2.949, 21.963], [9.003, 0.248, 17.975], [5.562, 6.809, 19.321], [0.525, 0.236, 19.495], [5.586, 1.535, 21.482], [3.835, 6.833, 23.413], [2.172, 8.294, 17.82], [1.911, 2.204, 17.836], [7.254, 7.884, 19.817], [2.092, 9.32, 21.654], [7.283, 4.022, 18.272], [3.418, 0.417, 19.106], [7.338, 4.394, 23.486], [3.686, 2.81, 19.841], [3.834, 4.391, 23.488], [0.341, 8.203, 21.934], [5.586, 5.541, 23.052], [9.086, 4.06, 21.671], [5.679, 2.976, 14.317], [3.844, 9.629, 23.472], [9.091, 0.279, 23.06], [2.559, 4.021, 18.62], [5.586, 4.061, 21.676], [0.34, 4.393, 23.481], [7.34, 8.2, 21.938], [3.947, 9.633, 17.606], [0.337, 6.833, 23.406], [5.583, 6.788, 21.46], [2.589, 1.81, 15.366], [8.858, 6.738, 19.325], [5.595, 9.318, 21.657], [2.09, 6.793, 21.456], [0.157, 8.024, 16.201], [0.587, 2.735, 19.889], [7.335, 1.575, 23.444], [0.342, 9.631, 23.472], [0.34, 1.574, 23.433], [9.39, 1.663, 19.312], [3.842, 8.201, 21.936], [7.335, 6.833, 23.415], [4.349, 2.493, 15.87], [4.953, 7.797, 17.486], [9.107, 3.144, 17.984], [7.726, 7.866, 15.555], [9.082, 6.79, 21.457], [7.344, 9.63, 23.477], [7.318, 2.455, 19.764], [3.725, 5.651, 19.154], [8.892, 8.119, 17.869], [2.089, 5.541, 23.045], [8.858, 5.592, 17.518], [7.335, 2.947, 21.969], [1.25, 10.446, 16.797], [10.54, 9.364, 18.038], [9.087, 5.541, 23.047], [0.236, 7.897, 19.729], [3.933, 8.073, 19.858], [5.593, 0.279, 23.061], [2.094, 1.537, 21.481], [5.338, 1.463, 19.3], [9.09, 9.318, 21.655], [2.093, 0.279, 23.058], [7.795, 3.014, 12.689], [2.16, 7.013, 19.379], [4.502, 6.028, 16.479], [5.806, 10.252, 18.514], [6.588, 7.266, 14.324], [7.182, 10.052, 16.345], [3.653, 4.138, 16.951], [5.756, 2.653, 17.688], [2.914, 8.133, 13.211], [5.966, 5.486, 17.752], [1.932, 1.335, 19.609], [9.1, 7.088, 16.328], [1.165, 5.428, 18.688], [4.676, 3.927, 13.058], [5.666, 8.798, 14.281], [9.984, 7.489, 13.31], [4.751, 0.578, 16.346], [7.621, 6.518, 13.146], [6.436, 9.963, 12.077], [3.228, 9.096, 15.645], [1.872, 8.043, 16.0], [10.474, 2.102, 15.959], [3.956, 9.216, 14.035], [5.573, 6.023, 14.977]]}, "run_times": ["melt and quench of 2 cells with the learned potential PET-MAD, 64 runs (164 atoms): 2,962 to 7,570 s each on 4 vCPUs (AMD EPYC).", "r²SCAN relaxation, 128 runs (164 atoms): 256 to 1,338 s each on 16 vCPUs (AMD EPYC, Intel Xeon).", "HSE06 single point, 4 runs (164 atoms): 573 to 1,251 s each on 16 vCPUs (AMD EPYC, Intel Xeon)."]}